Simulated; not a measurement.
{"material": "amorphous SiO₂/largely crystalline HfO₂ with an oxide layer of 75% In and 25% Sr", "family": "dipole layers between amorphous silica and largely crystalline hafnia", "design": {"dopant": "In", "codopant": "Sr", "share": 25}, "added_cations_1e14_per_cm2": {"In": 5.44, "Sr": 1.81}, "method": "Learned potentials made this structure. NEP89 quenched the two films, and PET-MAD relaxed them, and then, with every mass set to 25 u, melted the middle of the stack at 5000 K, held it at 3200 K for 4.5 ps, cooled it to 1400 K in 9 ps and then to 100 K, and relaxed it. r²SCAN at 500 eV (PAW, Γ point, dipole correction) then relaxed it for up to 12 steps, towards 0.12 eV/Å. Atoms tagged 0 stayed where the potentials put them, and those tagged 2 moved as one body. The undoped stacks' and crystalline oxides' values were calculated beforehand in the DFT code, with the same PAW files. A threshold shift is the vacuum step of a blank, which is the same stack with a layer of HfO₂, less this stack's.", "check_against_measurements": "This method missed its check: for six elements, differences between mean shifts were 0.32 V off, where 0.25 was allowed and predicting no change gives 0.44. That supports a large change's direction, and not its size. The other quantities are unchecked. No measured shift was compared for In. Measured with Sr alone, in other stacks: the most negative of five caps of unknown dose (Kirsch et al., Applied Physics Letters, 2008), whose shifts were 0.25 to 0.6 V in size (Sivasubramani et al., VLSI Symposium 2007).", "limits": "There is no silicon channel, gate metal or fixed charge, and the layer was put at the interface by hand. The potentials have no explicit long-range electrostatics. PET-MAD's energies favour large dipoles more than r²SCAN's do, so it probably exaggerates differences between layers. The slab's free faces can set its gap. The melt's height is fixed by an assumed volume for each oxide, which the added thickness mostly repeats.", "note": "This is one small glass. Its step scatters from glass to glass by 0.6 to 1.2 V, depending on the layer, so only the mean of many is a prediction. A state's shares are as the DFT code divides it among the atoms, and another division would give other shares.", "zero_of_the_shifts": "The blank only adds HfO₂ to HfO₂, which should shift nothing, yet its vacuum step lies 0.26 ± 0.05 V from that of the stack with no layer, for an unknown cause. So the zero of these shifts is unsure by about that much, and those from the blank were mostly more negative than the measured ones.", "threshold_shift_of_all_cells_V": {"mean": -0.549, "standard_error": 0.076, "cells": 127, "mean_from_the_stack_with_no_layer": -0.278}, "r2SCAN": {"vacuum_step_hafnia_less_silica_eV": -1.142, "slab_gap_eV": 2.923, "highest_filled_state_shares": {"O": 0.95, "Si": 0.0, "Hf": 0.01, "In": 0.03, "Sr": 0.01}, "lowest_empty_state_shares": {"O": 0.54, "Si": 0.02, "Hf": 0.04, "In": 0.36, "Sr": 0.03}, "threshold_shift_V": 0.166, "largest_force_left_eV_per_angstrom": 0.387, "dopants": {"In": {"effective_coordination_number": 4.81, "oxygen_bond_angstrom": 2.137, "share_of_its_oxygens_on_Si": 0.33, "share_of_its_oxygens_on_Hf": 0.62}, "Sr": {"effective_coordination_number": 4.65, "oxygen_bond_angstrom": 2.491, "share_of_its_oxygens_on_Si": 0.22, "share_of_its_oxygens_on_Hf": 0.67}}, "Si_O_Si_bridges": 44, "oxygens_on_one_Si": 8, "O_O_bonds": 0}, "structure_from_the_learned_potentials": {"cell_angstrom": [10.5, 10.5, 29.0], "elements": "O O O O O O Si O Si Si Si O O O O O Si Si Si O O O O O O Si Si Si O O O Si O O O O Si O O O O Si O O O O Si Si O O Si Si O O Si O O O O O Si Si Si Si O O O Si O O O Si O O Hf O O Hf O Hf O O O Hf O Hf O O O O Hf O Hf Hf Hf Hf O O O O O O Hf O O O Hf O Hf O O O O Hf O O Hf Hf O O O Hf O O Hf O Hf O O O Hf Hf O O O Hf Hf O O O O Hf O O O O In O In O In O In O In Sr O O Sr O In O O", "tags": "1011100110110100010100100110001000010111100100001000111100111110010101012111221222212211122121112112112221111211222212122112211221112212211122211111111111111111111", "positions_angstrom": [[7.965, 2.646, 9.841], [5.072, 6.774, 6.445], [4.179, 7.462, 9.48], [9.386, 3.546, 11.976], [2.569, 6.885, 13.326], [7.881, 7.636, 6.108], [1.552, 8.604, 6.451], [9.704, 10.423, 11.987], [3.145, 6.205, 9.528], [4.148, 9.952, 6.283], [8.128, 0.127, 11.662], [1.527, 6.509, 9.51], [2.979, 3.093, 6.353], [3.724, 1.934, 12.47], [3.766, 5.393, 8.175], [9.77, 1.144, 8.54], [4.413, 2.364, 6.584], [5.784, 8.915, 12.266], [8.202, 1.289, 8.944], [3.3, 5.537, 11.005], [1.189, 4.68, 7.934], [5.832, 3.13, 6.276], [0.879, 8.483, 12.347], [2.469, 7.542, 7.315], [9.342, 5.638, 5.387], [1.526, 8.069, 13.822], [3.489, 0.482, 11.834], [9.357, 4.074, 5.834], [6.7, 7.83, 8.3], [0.802, 9.751, 7.314], [8.988, 6.023, 12.644], [0.252, 5.694, 8.795], [4.373, 0.968, 5.736], [9.897, 6.681, 7.795], [2.63, 5.498, 5.852], [6.452, 6.237, 10.332], [3.447, 0.871, 8.737], [1.887, 0.287, 12.002], [0.654, 9.82, 9.904], [6.749, 3.932, 11.981], [0.961, 5.064, 12.284], [7.42, 2.819, 6.556], [1.883, 1.278, 8.554], [3.356, 4.461, 13.277], [0.444, 3.66, 5.746], [4.423, 2.023, 8.172], [1.805, 4.212, 6.478], [0.62, 0.262, 8.554], [5.776, 7.517, 13.11], [3.784, 10.035, 7.876], [9.432, 7.019, 6.255], [6.34, 7.835, 6.722], [4.481, 9.885, 12.563], [9.866, 5.254, 10.084], [5.82, 7.524, 9.662], [0.378, 7.555, 14.8], [8.34, 2.939, 5.148], [7.462, 1.465, 7.489], [4.961, 8.37, 16.367], [3.828, 0.553, 10.266], [3.622, 2.93, 13.711], [9.945, 5.075, 11.706], [2.528, 5.544, 12.432], [3.541, 6.37, 6.9], [8.438, 3.956, 7.232], [7.876, 0.094, 10.028], [2.795, 9.296, 5.578], [7.891, 2.992, 11.437], [5.598, 9.187, 6.158], [7.211, 9.677, 12.618], [0.24, 7.899, 5.711], [0.656, 9.846, 11.528], [7.783, 3.067, 21.834], [2.362, 2.611, 14.748], [2.231, 6.57, 19.735], [4.674, 4.822, 16.43], [7.782, 10.068, 21.835], [3.944, 1.313, 22.331], [1.22, 1.43, 19.799], [1.279, 6.562, 23.426], [7.826, 1.315, 23.791], [10.311, 6.564, 22.032], [10.31, 3.064, 22.034], [7.688, 3.072, 19.661], [2.573, 4.813, 23.802], [1.279, 3.062, 23.427], [0.926, 6.677, 18.114], [8.933, 6.639, 18.148], [8.884, 1.253, 20.211], [7.826, 4.815, 23.789], [6.533, 3.062, 23.421], [3.669, 8.392, 20.175], [9.196, 4.813, 22.319], [2.272, 3.143, 19.716], [4.96, 4.875, 18.544], [7.529, 10.056, 19.73], [0.133, 1.313, 23.847], [1.298, 3.476, 17.695], [7.887, 2.045, 15.436], [5.386, 1.312, 23.852], [3.711, 1.228, 20.133], [3.558, 9.997, 18.12], [1.279, 10.062, 23.427], [0.132, 4.814, 23.848], [2.532, 6.566, 21.845], [3.675, 4.785, 20.194], [10.234, 4.898, 18.151], [6.455, 4.774, 19.896], [4.966, 1.265, 18.446], [10.309, 10.062, 22.036], [6.112, 10.019, 18.24], [6.199, 6.535, 18.038], [5.057, 10.063, 22.039], [6.533, 6.562, 23.42], [2.574, 1.316, 23.804], [5.386, 8.312, 23.852], [4.948, 8.265, 18.533], [9.196, 1.313, 22.319], [9.164, 3.016, 18.226], [2.531, 3.067, 21.844], [7.784, 6.567, 21.834], [7.612, 6.526, 19.674], [3.698, 6.554, 18.37], [2.574, 8.315, 23.801], [3.945, 8.312, 22.33], [8.956, 8.331, 20.166], [10.22, 8.309, 18.553], [5.386, 4.812, 23.852], [7.825, 8.314, 23.789], [6.309, 3.119, 17.873], [2.262, 10.092, 19.708], [6.429, 3.286, 15.757], [0.132, 8.312, 23.849], [5.057, 3.063, 22.039], [8.775, 9.966, 18.08], [6.533, 10.062, 23.421], [9.197, 8.313, 22.319], [9.964, 4.849, 16.076], [6.452, 1.404, 19.831], [6.437, 8.235, 19.947], [5.058, 6.562, 22.038], [3.944, 4.812, 22.331], [2.531, 10.069, 21.845], [1.122, 4.807, 19.843], [0.856, 9.995, 18.094], [3.772, 3.046, 18.278], [10.123, 1.175, 18.481], [5.015, 2.894, 14.48], [6.03, 6.688, 15.771], [1.134, 8.341, 20.019], [2.9, 3.676, 16.412], [7.771, 1.589, 12.233], [9.181, 6.442, 14.996], [7.114, 5.052, 14.984], [6.835, 5.912, 12.291], [7.22, 10.112, 15.963], [4.876, 1.029, 16.377], [2.338, 9.283, 14.54], [9.915, 2.968, 14.537], [8.955, 4.839, 20.073], [3.614, 9.923, 15.932], [7.764, 7.809, 15.481], [5.926, 8.788, 10.672]]}, "structure_after_r2SCAN": {"cell_angstrom": [10.5, 10.5, 29.0], "elements": "O O O O O O Si O Si Si Si O O O O O Si Si Si O O O O O O Si Si Si O O O Si O O O O Si O O O O Si O O O O Si Si O O Si Si O O Si O O O O O Si Si Si Si O O O Si O O O Si O O Hf O O Hf O Hf O O O Hf O Hf O O O O Hf O Hf Hf Hf Hf O O O O O O Hf O O O Hf O Hf O O O O Hf O O Hf Hf O O O Hf O O Hf O Hf O O O Hf Hf O O O Hf Hf O O O O Hf O O O O In O In O In O In O In Sr O O Sr O In O O", "tags": "1011100110110100010100100110001000010111100100001000111100111110010101012111221222212211122121112112112221111211222212122112211221112212211122211111111111111111111", "positions_angstrom": [[8.028, 2.666, 9.761], [5.072, 6.774, 6.445], [4.199, 7.432, 9.501], [9.343, 3.573, 11.939], [2.348, 6.886, 13.411], [7.881, 7.636, 6.108], [1.552, 8.604, 6.451], [9.662, 10.573, 11.984], [3.166, 6.187, 9.562], [4.148, 9.952, 6.283], [8.082, 0.208, 11.605], [1.54, 6.474, 9.541], [2.979, 3.093, 6.353], [3.665, 2.169, 12.011], [3.766, 5.393, 8.175], [9.77, 1.144, 8.54], [4.413, 2.364, 6.584], [5.713, 9.06, 12.202], [8.202, 1.289, 8.944], [3.311, 5.583, 11.098], [1.189, 4.68, 7.934], [5.832, 3.13, 6.276], [0.83, 8.618, 12.419], [2.469, 7.542, 7.315], [9.342, 5.638, 5.387], [1.553, 8.288, 13.888], [3.434, 0.603, 11.743], [9.357, 4.074, 5.834], [6.7, 7.83, 8.3], [0.802, 9.751, 7.314], [9.16, 6.19, 12.458], [0.252, 5.694, 8.795], [4.373, 0.968, 5.736], [9.897, 6.681, 7.795], [2.63, 5.498, 5.852], [6.604, 6.518, 10.445], [3.447, 0.871, 8.737], [1.843, 0.426, 12.004], [0.641, 9.85, 9.932], [6.764, 4.119, 11.603], [0.965, 4.95, 12.178], [7.42, 2.819, 6.556], [1.883, 1.278, 8.554], [3.114, 4.427, 13.435], [0.444, 3.66, 5.746], [4.423, 2.023, 8.172], [1.805, 4.212, 6.478], [0.62, 0.262, 8.554], [5.599, 7.63, 12.961], [3.784, 10.035, 7.876], [9.432, 7.019, 6.255], [6.34, 7.835, 6.722], [4.508, 10.169, 12.608], [9.843, 5.182, 10.005], [5.825, 7.649, 9.686], [0.413, 8.047, 15.006], [8.34, 2.939, 5.148], [7.462, 1.465, 7.489], [5.264, 8.882, 15.69], [3.787, 0.404, 10.216], [3.884, 2.934, 13.383], [9.948, 5.073, 11.616], [2.437, 5.584, 12.47], [3.541, 6.37, 6.9], [8.438, 3.956, 7.232], [7.863, 0.078, 9.984], [2.795, 9.296, 5.578], [7.864, 3.059, 11.326], [5.598, 9.187, 6.158], [7.183, 9.732, 12.551], [0.24, 7.899, 5.711], [0.613, 9.951, 11.55], [8.256, 3.393, 21.05], [3.053, 2.21, 14.613], [2.667, 6.883, 18.964], [4.955, 5.163, 15.72], [8.255, 10.394, 21.051], [4.417, 1.64, 21.547], [1.642, 1.726, 19.079], [1.752, 6.889, 22.642], [8.299, 1.642, 23.007], [10.784, 6.891, 21.248], [10.783, 3.39, 21.25], [8.109, 3.401, 18.92], [3.046, 5.139, 23.018], [1.752, 3.389, 22.643], [1.369, 6.876, 17.365], [9.335, 6.898, 17.262], [9.363, 1.557, 19.426], [8.299, 5.141, 23.005], [7.006, 3.388, 22.637], [4.114, 8.766, 19.393], [9.669, 5.14, 21.535], [2.731, 3.4, 18.989], [5.389, 5.215, 17.826], [8.041, 10.352, 18.948], [0.606, 1.639, 23.063], [1.606, 3.635, 16.969], [8.296, 2.294, 14.845], [5.859, 1.638, 23.068], [4.16, 1.615, 19.409], [4.014, 10.516, 17.38], [1.752, 10.388, 22.643], [0.605, 5.14, 23.064], [3.005, 6.892, 21.061], [4.133, 5.11, 19.435], [10.662, 5.162, 17.512], [6.919, 5.138, 19.15], [5.455, 1.645, 17.763], [10.782, 10.389, 21.252], [6.563, 10.371, 17.548], [6.582, 6.894, 17.296], [5.53, 10.389, 21.255], [7.006, 6.888, 22.636], [3.046, 1.642, 23.02], [5.859, 8.638, 23.068], [5.383, 8.647, 17.785], [9.669, 1.64, 21.535], [9.539, 3.312, 17.47], [3.004, 3.394, 21.06], [8.256, 6.893, 21.05], [8.063, 6.886, 18.874], [4.117, 6.906, 17.61], [3.047, 8.641, 23.017], [4.418, 8.639, 21.546], [9.452, 8.619, 19.287], [10.719, 8.606, 17.56], [5.859, 5.139, 23.068], [8.298, 8.64, 23.005], [6.705, 3.482, 17.22], [2.688, 10.426, 18.931], [6.729, 3.358, 15.127], [0.605, 8.638, 23.065], [5.53, 3.389, 21.255], [9.232, 10.27, 17.254], [7.006, 10.388, 22.637], [9.67, 8.639, 21.535], [10.432, 5.071, 15.422], [6.926, 1.734, 19.13], [6.903, 8.564, 19.192], [5.53, 6.888, 21.254], [4.417, 5.139, 21.547], [3.004, 10.395, 21.061], [1.595, 5.075, 19.1], [1.321, 10.354, 17.279], [4.171, 3.382, 17.517], [10.577, 1.503, 17.688], [5.405, 3.184, 13.666], [6.045, 7.017, 15.079], [1.595, 8.66, 19.103], [3.157, 4.117, 15.75], [7.602, 1.656, 12.094], [9.312, 6.648, 14.798], [7.28, 5.274, 14.404], [7.01, 5.989, 12.328], [7.624, 10.338, 15.258], [5.605, 1.504, 15.681], [2.532, 9.431, 14.38], [10.433, 3.035, 14.252], [9.426, 5.187, 19.294], [3.999, 10.57, 15.228], [7.854, 8.005, 14.775], [5.755, 9.0, 10.602]]}, "run_times": ["melt and quench of 2 cells with the learned potential PET-MAD, 64 runs (163 atoms): 2,027 to 4,912 s each on 4 vCPUs (AMD EPYC, Intel Xeon).", "r²SCAN relaxation, 127 runs (163 atoms): 136 to 1,043 s each on 16 vCPUs (AMD EPYC, Intel Xeon).", "HSE06 single point, 4 runs (163 atoms): 420 to 833 s each on 16 vCPUs (AMD EPYC, Intel Xeon)."]}